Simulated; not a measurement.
{"formula": "Zr6Zn5Al", "space_group": "Immm", "property": "electric field gradients and quadrupole couplings", "method": {"name": "r²SCAN", "program": "dft", "known_error": "In our tests on 74 crystals, 83 quadrupole couplings of various elements lay typically 10% from the measured ones, and within 25% four times in five, though small ones can be far off."}, "notes": ["The gradients are for atoms at rest. Vzz is the tensor's principal value of largest size. A coupling is the size of eQVzz/h, for the isotope's tabulated quadrupole moment Q (Stone, IAEA, INDC(NDS)-0833, 2021). A site's number counts its element's sites in the structure's order."], "caution": "Some of these results are doubtful; see the notes after them.", "structure": {"cell": {"a": 4.694, "b": 6.729, "c": 14.081}, "sites": [["Zr", "4g", 0, 0.2453, 0], ["Zr", "8l", 0, 0.2522, 0.3319], ["Zn", "2b", 0, 0.5, 0.5], ["Zn", "4i", 0, 0, 0.1672], ["Zn", "4j", 0.5, 0, 0.3343], ["Al", "2c", 0.5, 0.5, 0]], "relaxed_in": "r²SCAN", "starting_structure": "a calculated one from the Alexandria database"}, "values": {"sites": {"Zr1": {"Vzz_1e21_V_per_m2": 0.41, "asymmetry": 0.34, "isotope": "91Zr", "quadrupole_coupling_size_MHz": 1.74, "highest_NQR_line_MHz": 0.511}, "Zr2": {"Vzz_1e21_V_per_m2": -0.29, "asymmetry": 0.97, "isotope": "91Zr", "quadrupole_coupling_size_MHz": 1.25, "highest_NQR_line_MHz": 0.331}, "Zn1": {"Vzz_1e21_V_per_m2": 1.81, "asymmetry": 0.28, "isotope": "67Zn", "quadrupole_coupling_size_MHz": 5.33, "highest_NQR_line_MHz": 1.58}, "Zn2": {"Vzz_1e21_V_per_m2": -0.09, "asymmetry": 0.24, "isotope": "67Zn", "quadrupole_coupling_size_MHz": 0.267, "highest_NQR_line_MHz": 0.079}, "Zn3": {"Vzz_1e21_V_per_m2": -0.82, "asymmetry": 0.13, "isotope": "67Zn", "quadrupole_coupling_size_MHz": 2.41, "highest_NQR_line_MHz": 0.721}, "Al": {"Vzz_1e21_V_per_m2": -0.16, "asymmetry": 0.58, "Vzz_axis": "along b", "isotope": "27Al", "quadrupole_coupling_size_MHz": 0.585, "highest_NQR_line_MHz": 0.166}}}, "ground_state": {"method": "r²SCAN", "program": "dft", "energy_above_hull_meV_per_atom": 34, "magnetic_order": "none"}, "notes_on_the_results": {"notes": ["By Löwdin's projections, Al's p orbital along the axis of Vzz holds 0.95 electrons, and the two across it 0.96 each on average. These counts move charge from anions to cations, so they compare only between sites with like neighbours, and to about 0.03 electron. In our tests an imbalance of under 0.2 electron followed the gradient poorly.", "At Zr1, Zr2, Zn1, Zn2 and Zn3, a coarser mesh of k-points may change the gradient by up to a quarter, or by 0.04 × 10²¹ V/m² where it is small.", "Where the asymmetry is near 1, Vzz's sign and axis say little."]}, "run_times": {"this_property": ["r²SCAN single point with electric field gradients, 2 runs (12 atoms): 9 s (432 k-points) and 16 s (960 k-points) on 16 vCPUs (AMD EPYC).", "r²SCAN single point (12 atoms, 432 k-points): 14 s on 16 vCPUs (AMD EPYC).", "Together these used 10 vCPU-minutes."]}}